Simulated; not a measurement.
{"material": "amorphous Al₃₇B₃₃Si₃₀ oxide", "family": "silicate glasses and oxynitrides", "design": {"base": "Si", "second": "B", "second_percent": 33, "third": "Al", "third_percent": 37, "fourth": null, "fourth_percent": 0, "nitrogen": 0}, "nominal_atomic_percent": {"Al": 13.96, "B": 12.45, "O": 62.26, "Si": 11.32}, "method": "One cell of this glass, which learned potentials quenched from the melt and DFT then relaxed. One cell's values scatter about the glass's. Springs kept the hot anions from pairing. So fast a quench leaves more disorder than a real glass has, and the composition may really crystallise or unmix. VASP then calculated the cells in r²SCAN+rVV10 at one k-point, without spin. A cell counts as relaxed if no force is over 0.15 eV/Å. A learned potential proposes how the ions follow a strain or a field, and directions in which it slides are pinned. That can leave one cell's modulus a fifth too high. The moduli are Voigt's averages, an upper bound. Neighbours are counted within 1.32 times the cation's usual distance to its three nearest anions, and their means are over the cations. The mean bond length averages each kind of bond's median. The formation energy is from the elements' crystals and molecules, whose runs had their own cutoff and k-meshes, with no correction. The electrons' responses are plain r²SCAN's. The spectrum is of independent electrons on a finer mesh, with the empty bands raised by HSE06's shift. Tauc's line is fitted where α is 30,000 to 200,000 per cm, and no gap is given where it ends well below the cells' lowest transitions. The index is at 633 nm, from ε∞ in a finite field, with that spectrum's dispersion.", "check_against_measurements": {"summary": "Against measurements on dense films and bulk glasses of oxides and oxynitrides, this method's mean error, and its root-mean-square error in a change, were: density 1% low and 5% (45 cases); Young's modulus 18% low and 21% (29 cases); index 1% high and 3% (34 cases); dielectric constant κ 3% low and 37% (76 cases); Tauc gap 13% low and 23% (31 cases, and 1 with no value). Over amorphous materials of all sorts, they were 1% high and 2% for 50 bond lengths, and 1% high and 13% for 53 coordination numbers. No formation energy or thermal conductivity was compared.", "properties": {"density": {"bar": "met", "least_change_taken_as_resolved": "12%"}, "Young's modulus": {"bar": "missed, with an error in a change of 21% (23% among films), against a bar of 11% and 64% for predicting no change", "least_change_taken_as_resolved": "26%"}, "refractive index": {"bar": "missed, with an error in a change of 4.1% among films, against a bar of 3.5% and 19% for predicting no change", "least_change_taken_as_resolved": "7%"}, "dielectric constant κ": {"bar": "missed, with an error in a change of 37% (45% among films), against a bar of 15% and 90% for predicting no change", "least_change_taken_as_resolved": "57%"}, "Tauc gap": {"bar": "missed, with an error in a change of 23%, against a bar of 9% and 39% for predicting no change", "least_change_taken_as_resolved": "26%"}, "mean bond length": {"bar": "missed, with an error in a change of 2.7% among films, against a bar of 2% and 22% for predicting no change", "least_change_taken_as_resolved": "4%"}, "mean coordination number": {"bar": "missed, with an error in a change of 13% (15% among films), against a bar of 10% and 69% for predicting no change", "least_change_taken_as_resolved": "17%"}}}, "atoms_in_the_cell": {"Al": 14, "B": 12, "O": 61, "Si": 11}, "density_g_per_cm3": 2.357, "youngs_modulus_gpa": 65.035, "mean_coordination": 3.892, "mean_bond_length_angstrom": 1.634, "formation_energy_ev_per_atom": -2.879, "bulk_modulus_gpa": 43.686, "shear_modulus_gpa": 25.975, "failures": [], "structure_from_the_learned_potential": {"cubic_cell_side_angstrom": 10.831, "positions_angstrom": {"Al": [[4.416, 4.119, 9.037], [2.688, 6.592, 7.388], [2.372, 6.345, 10.586], [9.233, 2.481, 8.132], [4.355, 4.039, 3.909], [2.759, 8.026, 2.69], [4.874, 4.752, 0.673], [9.469, 1.219, 5.818], [8.236, 4.435, 5.917], [1.918, 2.52, 5.12], [10.696, 6.311, 6.058], [9.652, 10.135, 7.786], [1.837, 5.716, 4.448], [5.873, 9.473, 3.369]], "B": [[6.759, 7.96, 5.802], [8.05, 1.097, 10.671], [6.549, 1.674, 1.631], [0.46, 7.381, 8.94], [1.5, 2.586, 8.102], [1.118, 10.263, 3.082], [2.123, 1.896, 10.396], [10.78, 9.218, 5.233], [3.809, 2.021, 7.167], [5.75, 1.669, 3.862], [4.459, 1.984, 0.409], [3.216, 8.34, 5.44]], "O": [[10.533, 7.902, 1.66], [8.803, 8.798, 8.408], [3.69, 9.543, 4.956], [2.364, 2.423, 6.929], [10.17, 10.125, 6.098], [0.041, 5.161, 4.56], [0.154, 10.629, 8.822], [1.59, 5.849, 6.268], [1.814, 6.906, 8.939], [7.936, 6.425, 8.779], [8.315, 8.397, 0.345], [5.124, 2.599, 4.565], [8.869, 0.843, 7.475], [4.419, 4.179, 2.223], [4.953, 5.263, 4.989], [3.184, 1.52, 0.309], [10.697, 7.883, 5.315], [4.183, 0.834, 6.603], [8.902, 2.908, 6.359], [0.273, 1.933, 5.059], [9.234, 1.458, 9.988], [1.564, 6.501, 2.794], [5.945, 4.912, 9.466], [10.257, 3.065, 2.913], [10.167, 10.226, 0.47], [7.44, 10.742, 10.406], [3.217, 7.524, 0.806], [2.019, 9.567, 2.364], [4.631, 8.43, 2.527], [5.304, 1.267, 1.198], [0.554, 0.642, 2.666], [4.574, 2.822, 7.858], [3.535, 5.125, 10.263], [5.574, 6.313, 1.028], [0.901, 1.472, 10.756], [2.926, 7.397, 4.454], [10.543, 7.12, 7.84], [9.859, 5.491, 2.221], [0.017, 8.032, 10.011], [7.598, 1.945, 0.791], [6.512, 8.689, 4.717], [8.002, 7.857, 6.308], [6.711, 4.833, 6.964], [6.925, 9.881, 2.06], [2.301, 2.647, 9.237], [3.044, 8.143, 6.745], [8.283, 3.744, 8.845], [5.733, 7.267, 6.466], [4.886, 3.11, 10.607], [5.667, 8.763, 0.07], [2.577, 4.04, 4.416], [5.321, 0.317, 4.109], [6.717, 1.91, 2.947], [9.155, 5.743, 6.643], [2.794, 1.195, 4.432], [4.111, 5.5, 7.562], [0.896, 5.807, 0.413], [0.197, 2.673, 8.042], [0.76, 9.783, 4.306], [9.06, 0.941, 4.136], [8.329, 4.529, 4.196]], "Si": [[10.404, 1.58, 3.542], [7.087, 9.449, 0.518], [5.347, 5.712, 6.444], [4.871, 7.724, 1.027], [3.914, 0.296, 5.089], [10.603, 0.49, 10.199], [7.294, 4.959, 8.644], [9.908, 8.633, 0.37], [9.761, 4.513, 3.489], [8.735, 7.333, 7.69], [0.269, 6.388, 1.757]]}}, "structure_relaxed_by_dft": {"cubic_cell_side_angstrom": 10.809, "positions_angstrom": {"Al": [[4.407, 4.066, 9.031], [2.683, 6.544, 7.391], [2.374, 6.298, 10.575], [9.228, 2.49, 8.121], [4.358, 4.028, 3.879], [2.75, 8.006, 2.674], [4.926, 4.737, 0.644], [9.452, 1.218, 5.809], [8.203, 4.424, 5.91], [1.918, 2.523, 5.088], [10.675, 6.285, 6.067], [9.676, 10.134, 7.777], [1.828, 5.703, 4.433], [5.86, 9.464, 3.348]], "B": [[6.722, 7.966, 5.803], [8.027, 1.102, 10.639], [6.542, 1.657, 1.648], [0.472, 7.344, 8.945], [1.512, 2.598, 8.075], [1.115, 10.246, 3.038], [2.113, 1.926, 10.396], [10.766, 9.207, 5.225], [3.813, 2.007, 7.135], [5.732, 1.654, 3.865], [4.446, 1.968, 0.434], [3.195, 8.295, 5.428]], "O": [[10.507, 7.901, 1.656], [8.86, 8.784, 8.4], [3.64, 9.507, 4.943], [2.37, 2.428, 6.896], [10.195, 10.145, 6.09], [0.027, 5.149, 4.549], [0.191, 10.654, 8.812], [1.586, 5.805, 6.26], [1.822, 6.867, 8.938], [7.904, 6.43, 8.767], [8.303, 8.384, 0.321], [5.1, 2.587, 4.563], [8.862, 0.847, 7.469], [4.472, 4.145, 2.195], [4.944, 5.231, 4.983], [3.153, 1.535, 0.352], [10.685, 7.874, 5.377], [4.16, 0.809, 6.578], [8.896, 2.91, 6.344], [0.27, 1.948, 5.033], [9.209, 1.473, 9.955], [1.545, 6.484, 2.78], [5.932, 4.886, 9.486], [10.204, 3.069, 2.886], [10.146, 10.231, 0.468], [7.421, 10.726, 10.36], [3.211, 7.486, 0.812], [2.032, 9.557, 2.33], [4.623, 8.42, 2.517], [5.293, 1.251, 1.224], [0.545, 0.655, 2.641], [4.584, 2.801, 7.828], [3.538, 5.087, 10.251], [5.587, 6.31, 1.018], [0.871, 1.548, 10.744], [2.916, 7.351, 4.432], [10.52, 7.028, 7.866], [9.805, 5.497, 2.211], [0.058, 8.047, 9.996], [7.595, 1.928, 0.808], [6.46, 8.691, 4.716], [7.96, 7.897, 6.33], [6.69, 4.81, 6.97], [6.917, 9.871, 2.04], [2.32, 2.649, 9.213], [3.026, 8.09, 6.735], [8.282, 3.752, 8.836], [5.708, 7.239, 6.455], [4.888, 3.07, 10.579], [5.644, 8.757, 0.05], [2.577, 4.031, 4.372], [5.29, 0.301, 4.093], [6.714, 1.888, 2.966], [9.097, 5.763, 6.604], [2.769, 1.182, 4.404], [4.107, 5.463, 7.563], [0.879, 5.784, 0.406], [0.208, 2.692, 8.02], [0.724, 9.727, 4.238], [9.035, 0.935, 4.127], [8.278, 4.523, 4.189]], "Si": [[10.37, 1.587, 3.523], [7.069, 9.432, 0.496], [5.331, 5.684, 6.439], [4.866, 7.711, 1.021], [3.882, 0.272, 5.065], [10.586, 0.53, 10.187], [7.276, 4.957, 8.649], [9.896, 8.634, 0.359], [9.711, 4.514, 3.48], [8.726, 7.321, 7.674], [0.248, 6.379, 1.746]]}}, "run_times": ["melt and quench on the learned potential PET-MAD-S 1.6 (with VASP's single points, to correct its pressure), 6 runs (98 to 101 atoms): 4,633 to 8,493 s each on 4 vCPUs (AMD EPYC).", "r²SCAN+rVV10 relaxation in VASP, 6 runs (98 to 101 atoms): 257 to 390 s each on 16 vCPUs (AMD EPYC, Intel Xeon).", "r²SCAN response to a field in VASP, 4 runs (98 to 101 atoms): 736 to 2,237 s each on 16 vCPUs (AMD EPYC, Intel Xeon).", "r²SCAN response to a field in VASP (again, by damped steps, as the Born charges had missed their sum rule), 3 runs (98 to 101 atoms): 1,386 to 2,774 s each on 16 vCPUs (AMD EPYC, Intel Xeon).", "r²SCAN+rVV10 force constants in VASP, 4 runs (98 to 101 atoms): 601 to 829 s each on 16 vCPUs (AMD EPYC, Intel Xeon).", "r²SCAN+rVV10 elastic constants in VASP, 6 runs (98 to 101 atoms): 724 to 1,441 s each on 16 vCPUs (AMD EPYC).", "HSE06 levels in VASP, 4 runs (98 to 101 atoms): 103 to 296 s each on 16 vCPUs (AMD EPYC, Intel Xeon).", "r²SCAN optical spectrum in VASP, 4 runs (98 to 101 atoms): 451 to 568 s each on 16 vCPUs (AMD EPYC, Intel Xeon)."]}